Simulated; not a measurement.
{"material": "amorphous Hf₆₅Sc₃₅ oxide", "nominal_atomic_percent": {"Hf": 23.01, "O": 64.6, "Sc": 12.39}, "how_its_cells_were_made": "The learned potential PET-MAD-S 1.6 cooled 6 melts of about 98 atoms (starting temperature 4200 to 4500 K) at 93 to 290 K/ps, with its pressure corrected to DFT's, to 45% of their starting temperature, and then to 300 K in a few ps. VASP, in r²SCAN+rVV10 without spin, then relaxed each glass's atoms and volume at 0 K. Springs kept the hot anions from pairing. So fast a quench leaves more disorder than a real glass has, and the composition may really crystallise or unmix.", "cells": 6, "density": {"method": "The volume that VASP's r²SCAN+rVV10 gave after the learned potential's quench.", "known_error": "It was 4% from the measured density (root mean square) in 45 oxide glasses and dense films.", "g_per_cm3": 7.64}, "thermal_conductivity": {"method": "Calculated by the harmonic theory of Allen and Feldman, in r²SCAN+rVV10 without spin, by our plane-wave PAW DFT code. That relaxed each cell's atoms again at its volume, to 0.003 eV/Å, and found its force constants by perturbation theory, at 500 eV and Γ. They were interpolated to 4×4×4 wavevectors, with the long-ranged forces of the Born charges. A mode's diffusivity sums its couplings to the others by the heat flux, and we gave that sum's delta function a Gaussian's standard deviation of 1.1 to 1.2 meV, which is four spacings of the lower half of the modes. The modes have Bose–Einstein statistics, and the structure is frozen at every temperature. Anharmonicity, the long free paths of sound waves, any electrons' heat and a film's interfaces are left out.", "known_error": "It usually reads low, and it failed its check on films. For about 55 bulk oxide glasses at room temperature, it gave a median 0.8 of the measured value, and 0.65 to 1.1 for eight in ten. About a quarter of those were measured as diffusivities, which we multiplied by our own heat capacities. For 19 oxide and nitride films the median was 0.8 too, but that range was 0.5 to 1.6, and it predicted the changes between one laboratory's films no better than assuming none. In–Zn and In–Ga–Zn oxides read 0.45 to 0.75, and no oxide of Hf or Zr could be checked. Other temperatures are nearly unchecked, and the cold values can be much lower still, as Si₃N₄'s was at 100 K.", "numerical_tests": "In tests on three to fourteen oxide cells each, other k-points, a higher cutoff or HSE06 moved the value at 300 K by under 2%. Twice the atoms moved Al₂O₃'s by 2%, and SiO₂'s by −1 ± 8%. VASP's force constants, with our own sum, agreed within 3% in two cells.", "at_300_k_w_per_m_k": 0.863, "its_standard_error_over_the_cells": 0.02, "by_cell_at_300_k_w_per_m_k": {"1": 0.898, "2": 0.822, "3": 0.854, "4": 0.815, "5": 0.875, "6": 0.914}, "thermal_diffusivity_at_300_k_mm2_per_s": 0.34, "by_temperature_w_per_m_k": {"100 K": 0.405, "150 K": 0.576, "200 K": 0.705, "250 K": 0.798, "300 K": 0.863, "400 K": 0.944, "500 K": 0.988, "600 K": 1.01}}, "minimum_thermal_conductivity": {"method": "Cahill and Pohl's formula, for comparison, with the speeds of sound from Voigt's averages of VASP's r²SCAN+rVV10 elastic constants. For those a learned potential proposed how the ions follow a strain.", "known_error": "For about 75 oxides and nitrides, the value at 300 K was a median 1.0 times the measured one, and 0.7 to 1.6 for eight in ten. Such cells' Young's moduli average about a fifth under the measured ones, so the speeds are probably a tenth low.", "longitudinal_and_transverse_speeds_km_per_s": [5.03, 2.55], "at_300_k_w_per_m_k": 0.94, "at_high_temperature_w_per_m_k": 1.1}, "thermodynamics": {"method": "Our harmonic sums over the same r²SCAN+rVV10 modes of our DFT code, at constant volume.", "known_error": "They weren't checked against measurements. They leave out anharmonicity, expansion, the glass transition and the configurational entropy.", "heat_capacity_j_per_g_k": {"100 K": 0.133, "150 K": 0.204, "200 K": 0.26, "250 K": 0.302, "300 K": 0.332, "400 K": 0.37, "500 K": 0.391, "600 K": 0.404}, "vibrational_entropy_at_300_k_j_per_k_and_mole_of_atoms": 19.7, "zero_point_energy_mev_per_atom": 67.6}, "vibrations": {"method": "Our sums over the same harmonic r²SCAN+rVV10 modes and Allen–Feldman diffusivities of our DFT code, with the cells pooled. A participation ratio is 1 where all atoms share a mode's energy equally.", "known_error": "They weren't checked against measurements. In four cells of various glasses, VASP's wavenumbers agreed within about 5 cm⁻¹ (root mean square). So small a cell describes the lowest band poorly, and overstates a localised mode's participation ratio.", "columns": ["per cent of the modes", "their mean diffusivity in mm²/s", "per cent of the conductivity at 300 K", "their mean participation ratio at Γ", "per cent of the infrared intensity at Γ, by the Born charges of every cell"], "by_wavenumber_per_cm": {"0 to 50": [1.7, 0.874, 5.8, 0.19, 0.2], "50 to 100": [7.3, 0.482, 13.5, 0.22, 0.7], "100 to 150": [9.2, 0.372, 12.9, 0.25, 1.2], "150 to 200": [8.3, 0.338, 10.3, 0.34, 2.9], "200 to 250": [8.1, 0.308, 8.8, 0.39, 6.7], "250 to 300": [7.7, 0.303, 7.8, 0.38, 9.6], "300 to 350": [7.9, 0.319, 8.0, 0.39, 16.2], "350 to 400": [7.7, 0.326, 7.5, 0.38, 14.0], "400 to 450": [7.7, 0.324, 6.9, 0.37, 15.2], "450 to 500": [7.4, 0.3, 5.7, 0.35, 11.4], "500 to 550": [6.9, 0.269, 4.4, 0.3, 8.6], "550 to 600": [5.6, 0.265, 3.2, 0.31, 5.1], "600 to 650": [3.9, 0.258, 1.9, 0.29, 2.8], "650 to 700": [3.6, 0.253, 1.6, 0.27, 1.9], "700 to 750": [3.4, 0.239, 1.2, 0.22, 1.7], "750 to 800": [2.3, 0.161, 0.5, 0.16, 1.0], "800 to 850": [1.2, 0.123, 0.2, 0.07, 0.7], "850 to 900": [0.1, 0.036, 0.0, 0.02, 0.1]}}, "dielectric_response": {"method": "Perturbation theory in r²SCAN+rVV10 by our DFT code, on a shifted 2×2×2 mesh, with the ions' part from the harmonic modes at Γ. One soft mode can dominate that part in a cell, so these are medians over every cell.", "known_error": "These weren't themselves checked against measurements. In 356 oxide cells both constants were a median 2% above those of a method in VASP, whose static constant erred by about 25% against measured oxides. That one was 1.6 to 1.8 times too high for five of nine films with much La or Zr, and only 0.4 to 0.6 of the four highest measured constants, those of Nb₂O₅, SrTa₂O₆, LaLuO₃ and a bismuth borate.", "electronic_dielectric_constant": 4.3, "static_dielectric_constant": 19.2, "mean_born_charges_e": {"Hf": 4.97, "O": -2.49, "Sc": 3.77}}, "notes_on_the_results": {"remarks": ["1 of the 6 melts showed Bragg peaks at first, and ended amorphous only when cooled again, faster."]}, "run_times": ["r²SCAN+rVV10 relaxation, perturbation theory with a field and Allen–Feldman sums in our DFT code, 6 runs (96 to 99 atoms): 671 to 846 s each on 16 vCPUs (AMD EPYC)."]}